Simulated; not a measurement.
{"formula": "HfO2", "space_group": "P2_1/c", "property": "shifts of the vibrations at Γ with pressure", "method": {"name": "harmonic modes at Γ, from force constants by perturbation theory in r²SCAN, in cells with 2% less and more volume, with the shape and atoms relaxed", "program": "The DFT code, with our own scripts for the modes and their slopes", "known_error": "In our tests on 14 insulators without moments, half of 62 measured slopes, all under 10 cm⁻¹ per GPa, were met within 0.4, and nine in ten within 1.1."}, "notes": ["A Grüneisen parameter is −d ln ν/d ln V, and a slope is that times the frequency over the bulk modulus, both at zero pressure and 0 K.", "In our tests, two codes' Grüneisen parameters differed by up to 0.15 for lines above 170 cm⁻¹, and mostly by up to 0.4 for those from 90 to 150, and none under 90 was compared. For a line near 90 cm⁻¹ that pressure softens fast, they were −5.9 and −4.4.", "Polar modes are taken at their transverse frequencies.", "The cell's angles change too, so the axes' changes needn't add up to the volume's.", "The values leave out spin–orbit coupling.", "The remaining notes are on the crystal's structure and ground state.", "The gap in r²SCAN is typically 20 to 30% too narrow, by our tests."], "values": {"highest_mode_slope_cm-1_per_GPa": 3.2, "highest_mode_gruneisen_parameter": 0.81, "least_gruneisen_parameter_of_modes_from_50_cm-1": null, "modes": [{"frequency_cm-1": 113, "symmetry": "Ag", "allowed_in": "Raman", "gruneisen_parameter": null, "slope_cm-1_per_GPa": null, "kinetic_energy_and_motion": "O 77%, Hf 23%"}, {"frequency_cm-1": 131, "symmetry": "Ag", "allowed_in": "Raman", "gruneisen_parameter": 2.1, "slope_cm-1_per_GPa": 1.4, "kinetic_energy_and_motion": "Hf 98%"}, {"frequency_cm-1": 147, "symmetry": "Ag", "allowed_in": "Raman", "gruneisen_parameter": null, "slope_cm-1_per_GPa": null, "kinetic_energy_and_motion": "Hf 77%, O 23%"}, {"frequency_cm-1": 255, "symmetry": "Ag", "allowed_in": "Raman", "gruneisen_parameter": 1.14, "slope_cm-1_per_GPa": 1.5, "kinetic_energy_and_motion": "Hf 93%"}, {"frequency_cm-1": 319, "symmetry": "Ag", "allowed_in": "Raman", "gruneisen_parameter": 3.1, "slope_cm-1_per_GPa": 5.1, "kinetic_energy_and_motion": "O 93%; stretches Hf–O"}, {"frequency_cm-1": 378, "symmetry": "Ag", "allowed_in": "Raman", "gruneisen_parameter": 1.69, "slope_cm-1_per_GPa": 3.3, "kinetic_energy_and_motion": "O 99%; stretches Hf–O"}, {"frequency_cm-1": 494, "symmetry": "Ag", "allowed_in": "Raman", "gruneisen_parameter": null, "slope_cm-1_per_GPa": null, "kinetic_energy_and_motion": "O 100%; stretches Hf–O"}, {"frequency_cm-1": 570, "symmetry": "Ag", "allowed_in": "Raman", "gruneisen_parameter": 1.14, "slope_cm-1_per_GPa": 3.3, "kinetic_energy_and_motion": "O 100%; stretches Hf–O"}, {"frequency_cm-1": 662, "symmetry": "Ag", "allowed_in": "Raman", "gruneisen_parameter": 1.1, "slope_cm-1_per_GPa": 3.7, "kinetic_energy_and_motion": "O 99%; stretches Hf–O"}, {"frequency_cm-1": 770, "symmetry": "Bg", "allowed_in": "Raman", "gruneisen_parameter": 0.81, "slope_cm-1_per_GPa": 3.2, "kinetic_energy_and_motion": "O 99%; stretches Hf–O"}], "other_modes_as_cm-1_and_gruneisen_parameter": [[130, 2.0], [130, 1.9], [165, 1.2], [181, 1.26], [227, 2.64], [242, 0.82], [248, 2.12], [312, 0.87], [329, 1.53], [341, 3.08], [385, 2.91], [395, 1.62], [407, 0.97], [510, 1.55], [549, 1.28], [598, 1.4], [630, 1.4], [655, 1.19], [731, 1.12]], "bulk_modulus_GPa": 195, "percent_change_of_axes_for_1_percent_of_volume": {"a": 0.41, "b": 0.08, "c": 0.54}}, "measured": ["The measured highest Raman-active phonon that isn't an LO mode is 773 cm⁻¹, by Raman scattering, on a single crystal (quoted by Zhao and Vanderbilt, arXiv:cond-mat/0202454, 2002).", "A measured frequency includes anharmonicity, which a harmonic one leaves out, and a mode that the measurement doesn't see can lie higher.", "Measured: bulk modulus 195 GPa (X-ray diffraction under pressure)."], "structure": {"cell": {"a": 5.114, "b": 5.181, "c": 5.296, "beta": 99.49}, "sites": [["Hf", "4e", 0.2238, 0.0419, 0.2919], ["O", "4e", 0.0521, 0.7424, 0.5214], ["O", "4e", 0.4302, 0.1665, 0.6558]], "relaxed_in": "r²SCAN", "starting_structure": "a measured one from the Crystallography Open Database"}, "ground_state": {"method": "r²SCAN", "program": "dft", "energy_above_hull_meV_per_atom": 0, "magnetic_order": "none"}, "notes_on_the_results": {"notes": ["The lines at 113, 147, 256, 337, 494, 501 and 514 cm⁻¹ move too unevenly on the two sides to have a single slope. Squeezing and stretching give Grüneisen parameters of 8.23 and −0.25 at 113 cm⁻¹; 1.44 and 0.19 at 147 cm⁻¹; 0.93 and 0.13 at 256 cm⁻¹; 1.36 and 0.53 at 337 cm⁻¹; 0.17 and 0.61 at 494 cm⁻¹; −0.10 and 0.50 at 501 cm⁻¹; 0.25 and 0.70 at 514 cm⁻¹. Any other figure for such a line is the mean of the two sides', and counts as no value.", "A separate calculation of its harmonic spectrum, by frozen waves, found no imaginary mode at its own wavevectors."]}, "run_times": {"this_property": ["r²SCAN relaxation in a fixed cell, 9 runs (12 atoms, 280 k-points): from 19 s (3 steps) to 59 s (7 steps) on 16 vCPUs, summing to 6.5 min.", "r²SCAN DFPT Γ-point phonons with their ground state, 3 runs (12 atoms, 72 k-points): 90 s to 4.0 min each on 16 vCPUs (AMD EPYC), summing to 7.0 min.", "Together these used 3.6 vCPU-hours."]}}